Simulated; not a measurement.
{"formula": "NbSbF10", "space_group": "P-1", "property": "lattice thermal conductivity", "of": {"temperature_K": 300}, "method": {"name": "the phonons' Boltzmann equation with three-phonon, four-phonon and isotope scattering, and wave-like tunnelling between branches, on forces from r²SCAN+rVV10", "program": "The DFT code, phono3py 4.13 and FourPhonon 1.3, with our own scripts for the force constants", "known_error": "In our tests near 300 K, some in PBEsol, crystals that were too anharmonic for this method or had imaginary modes came out at 0.3 to 4 times the measured value."}, "notes": ["An element's sites are numbered in the order in which the structure lists them.", "Wavevectors q are in the reciprocal axes of the conventional cell.", "The values leave out spin–orbit coupling.", "The remaining notes are on the crystal's structure and ground state.", "The gap of a halide in r²SCAN+rVV10 is typically 25 to 35% too narrow, by our tests."], "caution": "Some of these results are doubtful; see the notes after them.", "values": {"conductivity_W_per_m_K": null}, "structure": {"cell": {"a": 5.526, "b": 7.082, "c": 9.167, "alpha": 87.46, "beta": 74.67, "gamma": 79.64}, "sites": [["Nb", "2i", 0.1698, 0.3587, 0.2123], ["Sb", "2i", 0.4712, 0.2316, 0.6876], ["F", "2i", -0.0309, 0.8172, 0.8606], ["F", "2i", 0.0438, 0.3345, 0.4171], ["F", "2i", 0.2099, 0.4644, 0.7411], ["F", "2i", 0.2018, 0.5356, 0.0567], ["F", "2i", 0.2139, 0.0955, 0.6862], ["F", "2i", 0.258, 0.975, 0.3566], ["F", "2i", 0.2931, 0.5946, 0.3039], ["F", "2i", 0.4352, 0.197, 0.8955], ["F", "2i", 0.4837, 0.7017, 0.5154], ["F", "2i", 0.501, 0.2432, 0.1794]], "relaxed_in": "r²SCAN+rVV10", "starting_structure": "a measured one from the Crystallography Open Database"}, "ground_state": {"method": "r²SCAN+rVV10", "program": "dft", "energy_above_hull_meV_per_atom": 0, "magnetic_order": "none"}, "notes_on_the_results": {"notes": ["The conductivity isn't settled, since at 300 K the calculated widths of its phonons are on average 11.4% of their frequencies, and we trust this perturbation theory only up to 8%. Without four-phonon scattering, whose calculated rates are unsure once they are so high, the mean width would be 5.3%. The fitted force constants give no imaginary phonon.", "Much of the heat would pass by tunnelling between modes, which this method overestimates in a crystal of weakly bound layers, chains or molecules. The solution itself came to 0.58 W/(m K), as a mean over directions. That and the figures below may be far off, and count as no values. In our tests, crystals that were too anharmonic mostly came out at 0.4 to 0.9 times their measured conductivities, but CuI at 4 times. The force constants were fitted to the forces in 142 randomly displaced supercells, with Born charges found by perturbation theory with r²SCAN.", "By direction, the solution came to 0.69 W/(m K) along a, 0.51 along b and 0.56 along c, and its principal values are 0.50, 0.55 and 0.70. The lowest lies 27° from b. The lowest isn't settled, since much of it is tunnelling between modes, which this method overestimates across weakly bound layers or chains. The middle principal value, 0.55, may be too high, since 66% of it is tunnelling between modes, which this method overestimates across weakly bound chains or molecules.", "The heat capacity is 2.34 MJ/(m³ K). In displacements as large as classical thermal motion's, the cubic forces are 17% of the harmonic ones. The strongest bonds set that figure, which says little of a loosely held atom. Over all the modes, most of which carry little heat, the phonons' widths are on average 11.4% of their frequencies, and would be 5.3% without four-phonon scattering. Four-phonon collisions make 38% of the scattering of those that carry the heat.", "Half of the heat is carried by phonons below 31 cm⁻¹, and nine tenths below 268, in a spectrum that reaches 776 and whose widest gap runs from 327 to 488. Half is carried by free paths of over 2.4 nm, in modes that hold 1.1% of the heat capacity. Half is carried by phonons that are faster than 1.4 km/s, and half by those that live longer than 1.6 ps. These medians follow whichever modes still carry the heat, so more scattering can raise them.", "By frequency, in steps of 100 cm⁻¹ from zero, the shares of the heat are 74, 9, 8, 0, 0, 2 and 1%, with 4% above 700. By branch, counted from the lowest at each wavevector, the first 6 carry 21, 27, 14, 3, 2 and 2%, and the other 66 together 31%.", "These are the 8 modes with the largest shares of the heat on this mesh of 245 wavevectors, each with its number of equivalent wavevectors, its frequency, speed and lifetime, and their joint share: branch 2 at q = (0, 0, 1/5), ×2, 13 cm⁻¹, 1.8 km/s, 12 ps, 3.4%; branch 3 at q = (0, 0, 1/5), ×2, 19 cm⁻¹, 2.4 km/s, 4.6 ps, 2.2%; branch 2 at q = (0, 1/7, 0), ×2, 11 cm⁻¹, 1.5 km/s, 13 ps, 2.2%; branch 1 at q = (1/7, 0, 0), ×2, 13 cm⁻¹, 1.6 km/s, 8.1 ps, 2.0%; branch 2 at q = (1/7, 0, 0), ×2, 16 cm⁻¹, 1.8 km/s, 6.4 ps, 1.9%; branch 3 at q = (0, 1/7, 0), ×2, 17 cm⁻¹, 2.2 km/s, 4.7 ps, 1.7%; branch 2 at q = (1/7, 0, 1/5), ×2, 18 cm⁻¹, 1.7 km/s, 5.9 ps, 1.6%; branch 2 at q = (1/7, 1/7, 0), ×2, 17 cm⁻¹, 1.7 km/s, 5.4 ps, 1.4%. The modes nearest Γ also stand for the longer waves that the mesh misses, so their shares, and those of the lowest frequencies, depend on the mesh. The four-phonon rates are sampled at random, so the lifetime and share of a mode that is scattered mostly that way can be far off.", "It would be 35% higher without four-phonon scattering, the same with one isotope of each element, and the same by relaxation times, which treat every collision as resisting the flow. Tunnelling between modes gives 63% of it, or 0.37 W/(m K), which is left out of the shares of the heat above. Our own correction for the longest sound waves, which phono3py's mesh samples poorly, gives 5% of the conductivity. In grains of 100 nm, whose walls scatter every phonon, it is 0.57 W/(m K), or 98% as much. Of the heat in those grains, tunnelling aside, half is carried below 32 cm⁻¹ and nine tenths below 278, and the lowest three branches carry 60%. Tunnelling isn't calculated again for the mean values without four-phonon scattering, with one isotope of each element and in grains, but is held at 0.37 W/(m K).", "By the fitted force constants, the lowest optical mode at Γ is 39 cm⁻¹, with 71% of its kinetic energy on F (18% on F5 and 15% on F8) and 22% on Sb; and the lowest mode of the waves that double the cell, at q = (0, 1/2, 0), is 23 cm⁻¹, moving the atoms mostly along c, with 46% of its kinetic energy on F, 31% on Nb and 22% on Sb. Under 40 cm⁻¹ the fit can be off by tens of cm⁻¹, and can hide a weak instability.", "At 300 K its phonons are strongly damped. Heat then also shifts their frequencies, which is left out, and can change the value by a third or more.", "A separate calculation of its harmonic spectrum, by frozen waves, found no imaginary mode at its own wavevectors.", "The remaining notes are on the crystal's structure and ground state.", "The crystal's relaxation moved far from the starting structure.", "Its volume ends 10% smaller than in the measured structure from which it began. The calculation leaves out thermal and zero-point expansion."]}, "run_times": {"this_property": ["Drawing of randomly displaced supercells: 6 s on 4 vCPUs (Intel Xeon).", "r²SCAN+rVV10 single point, 144 runs: from 6 s (120 atoms, 1 k-point) to 41 s (120 atoms, 6 k-points) on 16 vCPUs (AMD EPYC), summing to 44 min.", "r²SCAN+rVV10 single point, 2 runs (72 atoms, 2 k-points): 14 s each on 4 vCPUs (AMD EPYC).", "r²SCAN DFPT permittivity and Born charges with their ground state (24 atoms, 32 k-points, further k-points of its own for the field's response): 16 s on 16 vCPUs (AMD EPYC).", "phono3py and FourPhonon, phonon Boltzmann transport with three-phonon scattering and randomly sampled four-phonon processes, after a fit of force constants to given forces (24 atoms, 245 three-phonon q-points): 19 min on 16 vCPUs (AMD EPYC).", "Together these used 17 vCPU-hours."]}}